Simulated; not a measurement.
{"formula": "C15H12ClNO5", "space_group": "P-1", "property": "effective masses", "method": {"name": "r²SCAN+rVV10 without spin–orbit coupling or phonons, as the bare bands' conductivity masses, averaged over each edge's carriers at 300 K", "program": "The DFT code and BoltzTraP2 26.3.1"}, "notes": ["A carrier's mass is the harmonic mean over directions.", "The distance to the next band is the least at one k-point, among the states within 0.1 eV of the edge.", "Values are capped at 50 mₑ. A heavier mass is only rough, and the interpolation's noise can make it far too light.", "Coordinates of k are in the reciprocal axes of the conventional cell.", "The remaining notes are on the crystal's structure and ground state.", "In a crystal of molecules, the gap in r²SCAN+rVV10 was typically 35 to 45% narrower than by G₀W₀ in our tests."], "values": {"electron_mass_mₑ": 5.2, "electron_masses_by_direction_mₑ": {"at 13° from [10−1]": 2.6, "at 26° from [101]": 5.5, "normal to the ac plane": "over 50"}, "electron_density_of_states_mass_mₑ": 5.4, "effective_density_of_conduction_states_at_300_K_per_cm3": 3.1e+20, "conduction_bottom_at": "near k = (0.49, 0.38, −0.01)", "distance_to_the_next_conduction_band_eV": 0.05, "hole_mass_mₑ": 11, "hole_masses_by_direction_mₑ": {"at 6° from [11−1]": 6.6, "at 24° from a": 9.1, "at 11° from [1−1−1]": "over 50"}, "hole_density_of_states_mass_mₑ": 13, "effective_density_of_valence_states_at_300_K_per_cm3": 1.2e+21, "valence_top_at": "near k = (0.49, 0.38, −0.01)", "distance_to_the_next_valence_band_eV": 0.0}, "structure": {"cell": {"a": 5.744, "b": 10.329, "c": 11.813, "alpha": 83.31, "beta": 78.29, "gamma": 81.42}, "sites": [["C", "2i", 0.0184, 0.3629, 0.2506], ["C", "2i", 0.0323, 0.5742, 0.3429], ["C", "2i", 0.0531, 0.9977, 0.1818], ["C", "2i", 0.0639, 0.2239, 0.8992], ["C", "2i", 0.0609, 0.7697, 0.4312], ["C", "2i", 0.1524, 0.4706, 0.2663], ["C", "2i", 0.1595, 0.8194, 0.0551], ["C", "2i", 0.1676, 0.0465, 0.7782], ["C", "2i", 0.1782, 0.2276, 0.5132], ["C", "2i", 0.1649, 0.6713, 0.3597], ["C", "2i", 0.2078, 0.422, 0.6017], ["C", "2i", 0.212, 0.9306, 0.0974], ["C", "2i", 0.2293, 0.1554, 0.8172], ["C", "2i", 0.3118, 0.3231, 0.5299], ["C", "2i", 0.3472, 0.7613, 0.9604], ["H", "2i", 0.0423, 0.6901, 0.6657], ["H", "2i", 0.0998, 0.0813, 0.2152], ["H", "2i", 0.1415, 0.5971, 0.7848], ["H", "2i", 0.1347, 0.2957, 0.1927], ["H", "2i", 0.1648, 0.8444, 0.4438], ["H", "2i", 0.2613, 0.1509, 0.4572], ["H", "2i", 0.3139, 0.4953, 0.6152], ["H", "2i", 0.3502, 0.6669, 0.3155], ["H", "2i", 0.3838, 0.9645, 0.0636], ["H", "2i", 0.4028, 0.1871, 0.7833], ["H", "2i", 0.498, 0.3191, 0.4869], ["H", "2i", 0.4795, 0.604, 0.8866], ["O", "2i", 0.2823, 0.8861, 0.6502], ["O", "2i", 0.3514, 0.6348, 0.9536], ["O", "2i", 0.3628, 0.4748, 0.2176], ["O", "2i", 0.4592, 0.9852, 0.3393], ["O", "2i", 0.4848, 0.8295, 0.8967], ["N", "2i", 0.3431, 0.9773, 0.6901], ["Cl", "2i", 0.1528, 0.3607, 0.9403]], "relaxed_in": "r²SCAN+rVV10", "starting_structure": "a measured one from the Crystallography Open Database"}, "ground_state": {"method": "r²SCAN+rVV10", "program": "dft", "energy_above_hull_meV_per_atom": 336, "magnetic_order": "none"}, "notes_on_the_results": {"notes": ["Electrons, whose edge lies at a point near k = (0.49, 0.38, −0.01): 2.58 mₑ at 13° from [10−1], 5.46 at 26° from [101] and 380 normal to the ac plane, with a harmonic mean of 5.23. Their density-of-states mass, with all bands and valleys, is 5.39 mₑ. At the edge's own wavevector, the next band lies 0.20 eV higher. Among the states within 0.1 eV of the edge, that vertical distance falls to about 0.05 eV.", "Holes, whose edge lies at a point near k = (0.49, 0.38, −0.01): 6.61 mₑ at 6° from [11−1], 9.13 at 24° from a and 82 at 11° from [1−1−1], with a harmonic mean of 11.0. Their density-of-states mass, with all bands and valleys, is 13.0 mₑ. At the edge's own wavevector, the next band lies 0.03 eV lower. Among the states within 0.1 eV of the edge, that vertical distance falls to zero."], "on_the_method": {"known_error": "We have no test on crystals of molecules or on bands as narrow as its electrons' and holes', whose masses depend strongly on the functional, and whose real carriers often hop as small polarons."}}, "run_times": {"this_property": ["r²SCAN+rVV10 single point with band energies, 6 runs (68 atoms, 16 k-points): from 6 s (bands at 1 k-point) to 97 s (bands at 320 k-points) on 16 vCPUs, summing to 5.2 min.", "BoltzTraP2, band interpolation and Boltzmann transport (68 atoms, 12 bands, 359 irreducible k-points): 5 s on 4 vCPUs (AMD EPYC).", "Together these used 84 vCPU-minutes."]}}